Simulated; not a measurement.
{"formula": "Cs2ZnSn3Se8", "space_group": "P2_12_12_1", "property": "relaxed structure and ground state", "method": {"name": "MS2", "program": "VASP 6.6.1", "in_general": "The crystal is relaxed with density functional theory in VASP, a plane-wave PAW code, using MS2, a meta-GGA functional, with spin. DFT starts from a learned potential's guess (PET-MAD or PET-OMat) where that lies near the starting structure, and from the starting structure too where the guess goes far. A few collinear magnetic orders are tried wherever a moment survives, and the relaxation keeps the starting symmetry unless such an order lowers it. All this is at 0 K, for perfectly ordered crystals, without zero-point energy, spin–orbit coupling, a Hubbard U or long-range dispersion forces. VASP gives the energies, forces and stresses, and our own optimiser moves the atoms and the cell, with the stress corrected for the finite cutoff. In our tests, runs on one structure settled in states up to 0.17 eV per atom apart, and volumes were up to 8% too small."}, "values": {"volume_Å3_per_atom": 34.48, "density_g_per_cm3": 4.54, "formation_energy_eV_per_atom": -0.71, "band_gap_eV": 1.55, "least_direct_gap_eV": 1.55, "magnetic_order": "none"}, "structure": {"cell": {"a": 7.905, "b": 13.094, "c": 18.656}, "sites": [["Cs", "4a", 0.2102, 0.1944, 0.1602], ["Cs", "4a", 0.251, 0.1303, 0.5539], ["Zn", "4a", 0.0158, 1.0026, 0.347], ["Sn", "4a", 0.0023, 0.4871, 0.6484], ["Sn", "4a", 0.2201, 0.4355, 0.986], ["Sn", "4a", 0.2418, 0.4542, 0.3171], ["Se", "4a", 0.0069, 0.1141, 0.9593], ["Se", "4a", 0.0074, 0.1152, 0.7449], ["Se", "4a", 0.0386, 0.9047, 0.2338], ["Se", "4a", 0.0412, 0.8833, 0.4484], ["Se", "4a", 0.2299, 0.617, 0.1545], ["Se", "4a", 0.2211, 0.3586, 0.858], ["Se", "4a", 0.2366, 0.6241, 0.9458], ["Se", "4a", 0.2479, 0.129, 0.3534]], "relaxed_in": "MS2", "starting_structure": "a measured one from the Crystallography Open Database", "before_relaxation": {"space_group": "P2_12_12_1", "cell": {"a": 7.815, "b": 12.653, "c": 18.375}, "sites": [["Cs", "4a", 0.2308, 0.1818, 0.1561], ["Cs", "4a", 0.2489, 0.1285, 0.5534], ["Zn", "4a", 0.015, 0.9987, 0.3469], ["Sn", "4a", 0.0018, 0.4866, 0.6508], ["Sn", "4a", 0.2285, 0.4298, 0.9851], ["Sn", "4a", 0.2385, 0.4483, 0.3186], ["Se", "4a", 0.0099, 0.1189, 0.9552], ["Se", "4a", 0.0125, 0.1146, 0.7405], ["Se", "4a", 0.0327, 0.8893, 0.2356], ["Se", "4a", 0.0377, 0.8777, 0.4527], ["Se", "4a", 0.2321, 0.62, 0.1561], ["Se", "4a", 0.2399, 0.357, 0.8555], ["Se", "4a", 0.2422, 0.6245, 0.9492], ["Se", "4a", 0.2482, 0.1313, 0.3517]]}}, "measured": ["Measured at an unlisted temperature: a = 7.815 Å, b = 12.653 Å and c = 18.375 Å (Morris et al., Chemistry of Materials, 2013; COD 4001812). The relaxed volume is 6.3% larger. In the measured cell, the relaxed fractional coordinates put every atom within 0.24 Å of its measured place. One Cs atom's nearest Cs in the measured crystal lies at 4.36 Å, and in the relaxed one those two lie 4.70 Å apart. Either the calculation or the measurement may be at fault, since published coordinates are often much less sure than the cell."], "notes_on_the_results": {"notes": ["Relaxed Cs₂ZnSn₃Se₈: space group P2_12_12_1, 56 atoms in the primitive cell, 34.48 Å³ per atom, 4.54 g/cm³", "Neighbours: Cs1 has 10 Se at 3.72 to 4.53 Å, 1 Zn at 4.42 Å and 2 Sn at 4.50 and 4.53 Å [2 more Se at 4.89 to 5.01 Å]. Cs2 has 9 Se at 3.74 to 4.13 Å. Zn has 4 Se at 2.45 to 2.48 Å [ZnSe₄ tetrahedron, angles 100 to 117°]. Sn1, Sn2 and Sn3 have 4 Se at 2.50 to 2.62 Å [SnSe₄, with angles of 95 to 118°]. Se1 and Se7 have 2 Sn at 2.57 to 2.62 Å (84 to 97° apart) and 3 Cs at 3.80 to 4.21 Å. Se2 and Se6 have 2 Sn at 2.56 to 2.60 Å (84 to 95° apart) and 2 Cs at 3.86 to 4.11 Å. Se3 and Se4 have 1 Zn at 2.46 to 2.48 Å, 1 Sn at 2.50 Å (Zn–Se–Sn 97 to 98°) and 3 Cs at 3.76 to 4.53 Å. Se5 has 1 Zn at 2.45 Å, 1 Sn at 2.52 Å (Zn–Se–Sn 110°) and 1 Cs at 3.81 Å. Se8 has 1 Zn at 2.47 Å, 1 Sn at 2.52 Å (Zn–Se–Sn 101°) and 2 Cs at 3.72 and 3.74 Å. The shortest Sn–Sn distance is 3.48 Å and Zn–Sn 3.73 Å.", "DFT ends in this structure both from the starting structure and from a learned potential's guess.", "Formation energy: −0.710 eV per atom, from bcc Cs (space group Im-3m), hcp Zn (space group P6_3/mmc), white Sn (space group I4_1/amd; MS2 puts this form 101 meV per atom lower than grey Sn) and trigonal Se (space group P3_121).", "Magnetism: no moments survive from a start with parallel spins.", "Band gap (MS2): 1.55 eV, direct, at Γ."]}, "run_times": {"this_calculation": ["The learned potential PET-MAD, first guess at the structure, which DFT may not use (56 atoms): 26 s on 4 vCPUs (AMD EPYC).", "VASP, MS2 single point, 3 runs (56 atoms): from 39 min (4 k-points, spin-polarised, light settings) to 90 min (12 k-points) on 16 vCPUs (AMD EPYC), summing to 2.9 h.", "The learned potential PET-OMat, finite-difference Hessian to precondition DFT's relaxation, 2 runs (56 atoms): 22 to 25 s each on 4 vCPUs.", "VASP, MS2 relaxation, 2 runs (56 atoms, 4 k-points): 72 min (3 steps) and 1.7 h (8 steps) on 32 vCPUs.", "VASP, MS2 single point with band energies (56 atoms, 6 k-points, bands at 39 k-points): 83 min on 32 vCPUs (Intel Xeon).", "Together these used 186 vCPU-hours."]}}